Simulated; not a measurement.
{"material": "amorphous SiO₂/largely crystalline HfO₂ with an oxide layer of 75% P and 25% Pr", "family": "dipole layers between amorphous silica and largely crystalline hafnia", "design": {"dopant": "P", "codopant": "Pr", "share": 25}, "added_cations_1e14_per_cm2": {"P": 5.44, "Pr": 1.81}, "method": "Learned potentials made this structure. NEP89 quenched the two films, and PET-MAD relaxed them, and then, with every mass set to 25 u, melted the middle of the stack at 5000 K, held it at 3200 K for 4.5 ps, cooled it to 1400 K in 9 ps and then to 100 K, and relaxed it. r²SCAN in our DFT code at 500 eV (PAW, Γ point, dipole correction) then relaxed it for up to 12 steps, towards 0.12 eV/Å. Atoms tagged 0 stayed where the potentials put them, and those tagged 2 moved as one body. The undoped stacks' and crystalline oxides' values were calculated beforehand in our DFT code, with the same PAW files. A threshold shift is the vacuum step of a blank, which is the same stack with a layer of HfO₂, less this stack's. The learned potential is poor for open 4f shells, so it melted La in place of Pr, and only the DFT relaxation tells the two apart. There Pr is trivalent, with its 4f electrons held in the core, so their levels are left out of the gap. In trials with P alone, no chain of bonds joined the silica to the hafnia in 3 of 16 cells. The shift of such a cell is that of two separate faces with the oxide between them, and not of a bonded gate stack.", "check_against_measurements": "This method missed its check: for six elements, differences between mean shifts were 0.32 V off, where 0.25 was allowed and predicting no change gives 0.44. That supports a large change's direction, and not its size. The other quantities are unchecked. No measured shift was compared for P. No measured shift was compared for Pr.", "limits": "There is no silicon channel, gate metal or fixed charge, and the layer was put at the interface by hand. The potentials have no explicit long-range electrostatics. PET-MAD's energies favour large dipoles more than r²SCAN's do, so it probably exaggerates differences between layers. The slab's free faces can set its gap. The melt's height is fixed by an assumed volume for each oxide, which the added thickness mostly repeats.", "note": "This is one small glass. Its step scatters from glass to glass by 0.6 to 1.2 V, depending on the layer, so only the mean of many is a prediction. A state's shares are as our DFT code divides it among the atoms, and another division would give other shares.", "caution": "Some of these results are doubtful; see the notes after them.", "zero_of_the_shifts": "The blank only adds HfO₂ to HfO₂, which should shift nothing, yet its vacuum step lies 0.26 ± 0.05 V from that of the stack with no layer, for an unknown cause. So the zero of these shifts is unsure by about that much, and those from the blank were mostly more negative than the measured ones.", "threshold_shift_of_all_cells_V": {"mean": -0.481, "standard_error": 0.098, "cells": 127, "mean_from_the_stack_with_no_layer": -0.208}, "r2SCAN": {"vacuum_step_hafnia_less_silica_eV": -1.654, "slab_gap_eV": 3.706, "highest_filled_state_shares": {"O": 0.95, "Si": 0.02, "Hf": 0.0, "P": 0.01, "Pr": 0.02}, "lowest_empty_state_shares": {"O": 0.38, "Si": 0.0, "Hf": 0.62, "P": 0.0, "Pr": 0.0}, "threshold_shift_V": -0.02, "largest_force_left_eV_per_angstrom": 0.416, "dopants": {"P": {"effective_coordination_number": 3.91, "oxygen_bond_angstrom": 1.533, "share_of_its_oxygens_on_Si": 0.09, "share_of_its_oxygens_on_Hf": 0.64}, "Pr": {"effective_coordination_number": 4.95, "oxygen_bond_angstrom": 2.374, "share_of_its_oxygens_on_Si": 0.3, "share_of_its_oxygens_on_Hf": 0.4}}, "Si_O_Si_bridges": 45, "oxygens_on_one_Si": 6, "O_O_bonds": 0}, "structure_from_the_learned_potentials": {"cell_angstrom": [10.5, 10.5, 30.0], "elements": "O O O Si O O O Si Si Si O O O O Si O O O O O O O O O O Si Si O O O Si Si O Si O O Si O O O Si Si Si O Si O O Si O O O O O O O O Si O Si O O Si Si O Si O Si Si O Si O O O Hf O O Hf O O Hf O O O Hf O O Hf Hf Hf O O Hf Hf O O O Hf Hf O O O O O O O Hf O Hf Hf Hf O O O O O O O Hf O O Hf O O Hf O Hf O O O Hf Hf O Hf O O O O O O O O Hf Hf O O P O O O O P O O Pr P O P O O O O P Pr O O O O P O O", "tags": "10011101101011011000001010011010111000100000101001110010001011000011011122122111111212222111221121222212211112121222111122112111111121211222212111111111111111111111111111", "positions_angstrom": [[0.033, 1.184, 12.481], [8.244, 7.063, 5.026], [1.873, 1.411, 6.845], [1.817, 3.532, 11.172], [1.092, 4.749, 12.0], [2.495, 6.351, 9.998], [1.326, 9.439, 7.114], [6.679, 6.372, 10.476], [9.889, 2.715, 9.45], [7.905, 9.722, 8.321], [7.894, 1.662, 12.802], [9.821, 8.393, 6.304], [4.104, 5.387, 11.928], [2.38, 2.538, 12.3], [4.308, 3.884, 6.234], [2.461, 0.069, 11.802], [5.28, 3.497, 10.325], [9.495, 9.501, 8.651], [7.973, 9.884, 5.11], [5.726, 4.216, 5.511], [7.394, 2.097, 5.378], [3.8, 10.243, 7.339], [9.401, 3.646, 12.329], [7.485, 3.846, 7.427], [7.433, 5.963, 9.126], [7.238, 3.66, 5.815], [0.405, 1.994, 6.594], [8.903, 1.852, 10.418], [6.686, 5.202, 11.589], [1.698, 5.361, 7.581], [7.211, 0.21, 13.148], [2.68, 9.256, 7.962], [0.738, 2.716, 10.299], [2.244, 9.136, 11.121], [8.344, 9.603, 12.526], [7.784, 0.582, 7.44], [1.443, 4.853, 6.05], [3.001, 4.612, 5.54], [2.844, 3.936, 10.022], [8.394, 4.509, 5.036], [8.338, 4.94, 8.285], [3.43, 1.327, 7.235], [1.965, 6.646, 8.52], [0.536, 7.417, 8.577], [7.234, 9.226, 11.272], [4.382, 4.26, 7.838], [9.331, 4.217, 9.311], [0.031, 8.687, 7.707], [7.431, 8.528, 7.283], [2.373, 9.508, 9.53], [3.448, 8.097, 11.587], [6.105, 10.102, 12.077], [0.649, 3.451, 5.958], [0.347, 5.81, 5.247], [7.184, 9.778, 9.752], [4.195, 2.248, 6.147], [9.213, 5.822, 5.562], [9.158, 5.789, 7.189], [5.346, 4.29, 11.775], [9.852, 1.128, 5.714], [4.987, 8.777, 17.83], [1.691, 1.127, 12.732], [8.248, 0.815, 5.887], [3.086, 7.684, 7.901], [8.273, 8.459, 5.867], [10.147, 2.132, 7.99], [3.785, 6.659, 10.936], [4.117, 3.398, 9.207], [3.798, 1.894, 8.707], [9.256, 2.052, 12.004], [0.842, 8.528, 11.606], [5.167, 6.802, 10.074], [9.177, 1.045, 22.698], [5.253, 9.882, 23.399], [4.867, 6.21, 20.915], [3.98, 2.739, 24.597], [5.452, 6.202, 23.086], [2.174, 8.718, 19.368], [9.51, 7.91, 22.277], [4.33, 4.361, 20.342], [0.464, 3.693, 14.304], [9.367, 1.727, 17.179], [8.222, 1.981, 19.418], [2.873, 7.765, 24.343], [5.253, 4.085, 18.552], [1.085, 4.415, 22.904], [5.346, 2.669, 23.056], [7.807, 1.002, 24.235], [0.415, 6.411, 22.886], [7.707, 10.482, 17.984], [6.982, 4.182, 15.473], [4.107, 2.554, 17.567], [2.633, 4.418, 24.206], [3.434, 9.72, 24.792], [8.918, 3.811, 22.391], [7.217, 6.919, 22.014], [0.014, 2.613, 23.163], [4.033, 1.046, 20.55], [6.052, 8.151, 23.888], [6.901, 5.99, 24.584], [3.839, 4.322, 22.561], [6.367, 4.388, 22.679], [4.884, 0.945, 18.78], [8.767, 9.523, 24.197], [1.178, 8.36, 23.434], [8.517, 8.381, 17.129], [0.028, 3.828, 18.878], [6.261, 9.661, 19.31], [9.062, 3.637, 20.382], [8.028, 7.624, 23.758], [5.462, 3.306, 13.023], [9.176, 2.672, 24.716], [8.061, 4.604, 18.784], [1.502, 2.748, 24.769], [1.603, 6.174, 24.647], [1.157, 0.756, 23.228], [2.071, 0.51, 20.347], [8.368, 7.679, 20.505], [0.178, 9.463, 20.714], [1.815, 6.681, 21.411], [10.264, 9.852, 22.635], [3.906, 7.792, 22.685], [7.11, 7.888, 18.888], [6.179, 2.568, 14.703], [6.19, 0.059, 24.974], [6.8, 4.89, 17.256], [7.597, 9.494, 20.788], [2.954, 2.905, 19.79], [0.162, 2.456, 21.0], [3.327, 7.513, 20.662], [9.776, 5.768, 18.412], [0.528, 0.129, 18.581], [7.939, 4.316, 24.082], [4.709, 9.598, 20.778], [6.47, 0.941, 22.67], [9.514, 5.755, 20.494], [3.113, 4.428, 17.077], [6.7, 2.755, 24.565], [9.331, 6.048, 24.094], [3.856, 0.943, 22.721], [4.058, 6.03, 24.605], [1.118, 2.224, 19.185], [2.732, 1.138, 24.367], [5.209, 2.636, 20.979], [8.47, 6.327, 16.919], [5.454, 7.978, 16.618], [1.854, 0.669, 14.234], [3.03, 6.973, 16.914], [3.069, 5.868, 19.121], [9.664, 7.783, 18.757], [10.486, 4.484, 13.149], [6.909, 2.306, 17.255], [1.058, 5.81, 17.516], [0.708, 0.593, 16.065], [1.228, 9.85, 19.687], [7.387, 7.637, 11.208], [2.557, 5.688, 17.654], [6.77, 8.48, 16.048], [9.732, 9.064, 15.773], [2.319, 9.337, 16.518], [4.57, 2.365, 15.732], [8.058, 1.553, 17.93], [10.36, 8.077, 13.501], [6.644, 0.554, 14.585], [2.015, 7.643, 14.647], [9.888, 5.856, 13.408], [2.218, 1.89, 17.506], [2.8, 8.118, 15.819], [4.371, 8.233, 15.462], [5.572, 6.475, 16.887]]}, "structure_after_r2SCAN": {"cell_angstrom": [10.5, 10.5, 30.0], "elements": "O O O Si O O O Si Si Si O O O O Si O O O O O O O O O O Si Si O O O Si Si O Si O O Si O O O Si Si Si O Si O O Si O O O O O O O O Si O Si O O Si Si O Si O Si Si O Si O O O Hf O O Hf O O Hf O O O Hf O O Hf Hf Hf O O Hf Hf O O O Hf Hf O O O O O O O Hf O Hf Hf Hf O O O O O O O Hf O O Hf O O Hf O Hf O O O Hf Hf O Hf O O O O O O O O Hf Hf O O P O O O O P O O Pr P O P O O O O P Pr O O O O P O O", "tags": "10011101101011011000001010011010111000100000101001110010001011000011011122122111111212222111221121222212211112121222111122112111111121211222212111111111111111111111111111", "positions_angstrom": [[0.058, 1.197, 12.613], [8.244, 7.063, 5.026], [1.873, 1.411, 6.845], [1.848, 3.516, 11.171], [1.151, 4.697, 12.078], [2.459, 6.325, 9.998], [1.326, 9.439, 7.114], [6.636, 6.415, 10.448], [9.898, 2.704, 9.451], [7.905, 9.722, 8.321], [7.937, 1.709, 12.783], [9.821, 8.393, 6.304], [4.091, 5.391, 11.911], [2.454, 2.491, 12.238], [4.308, 3.884, 6.234], [2.388, -0.019, 11.885], [5.304, 3.525, 10.294], [9.495, 9.501, 8.651], [7.973, 9.884, 5.11], [5.726, 4.216, 5.511], [7.394, 2.097, 5.378], [3.8, 10.243, 7.339], [9.438, 3.65, 12.25], [7.485, 3.846, 7.427], [7.452, 5.994, 9.134], [7.238, 3.66, 5.815], [0.405, 1.994, 6.594], [8.968, 1.781, 10.418], [6.672, 5.26, 11.574], [1.698, 5.361, 7.581], [7.004, 0.418, 13.071], [2.68, 9.256, 7.962], [0.743, 2.729, 10.309], [2.145, 9.101, 11.113], [8.111, 9.69, 12.535], [7.784, 0.582, 7.44], [1.443, 4.853, 6.05], [3.001, 4.612, 5.54], [2.852, 3.936, 10.009], [8.394, 4.509, 5.036], [8.338, 4.94, 8.285], [3.43, 1.327, 7.235], [1.965, 6.646, 8.52], [0.536, 7.417, 8.577], [7.063, 9.322, 11.25], [4.382, 4.26, 7.838], [9.306, 4.195, 9.32], [0.031, 8.687, 7.707], [7.431, 8.528, 7.283], [2.366, 9.517, 9.536], [3.359, 8.073, 11.586], [5.945, 10.3, 11.952], [0.649, 3.451, 5.958], [0.347, 5.81, 5.247], [7.137, 9.813, 9.719], [4.195, 2.248, 6.147], [9.213, 5.822, 5.562], [9.158, 5.789, 7.189], [5.351, 4.318, 11.743], [9.852, 1.128, 5.714], [4.371, 9.394, 17.61], [1.761, 1.13, 12.792], [8.248, 0.815, 5.887], [3.086, 7.684, 7.901], [8.273, 8.459, 5.867], [10.147, 2.132, 7.99], [3.745, 6.656, 10.929], [4.127, 3.395, 9.199], [3.798, 1.894, 8.707], [9.299, 2.04, 11.999], [0.696, 8.525, 11.476], [5.114, 6.808, 10.04], [8.491, 1.515, 22.4], [4.568, 10.351, 23.101], [4.192, 6.629, 20.621], [3.294, 3.209, 24.299], [4.767, 6.672, 22.789], [1.57, 9.136, 19.126], [8.837, 8.381, 22.007], [3.616, 4.798, 20.015], [0.348, 3.595, 14.311], [9.096, 2.204, 17.211], [7.579, 2.44, 19.18], [2.187, 8.234, 24.045], [4.598, 4.536, 18.23], [0.399, 4.885, 22.606], [4.661, 3.139, 22.758], [7.121, 1.472, 23.937], [-0.27, 6.881, 22.588], [7.356, 10.862, 17.802], [6.28, 4.635, 15.396], [3.35, 3.012, 17.311], [1.947, 4.888, 23.908], [2.748, 10.189, 24.494], [8.25, 4.289, 22.1], [6.534, 7.385, 21.725], [-0.671, 3.083, 22.866], [3.336, 1.519, 20.237], [5.366, 8.62, 23.59], [6.216, 6.459, 24.286], [3.153, 4.792, 22.263], [5.682, 4.857, 22.382], [4.277, 1.473, 18.516], [8.081, 9.993, 23.899], [0.493, 8.83, 23.136], [7.989, 8.919, 16.839], [-0.576, 4.38, 18.629], [5.693, 10.189, 19.106], [8.435, 4.143, 20.11], [7.342, 8.094, 23.46], [5.452, 3.316, 12.961], [8.49, 3.142, 24.418], [7.424, 5.092, 18.518], [0.816, 3.218, 24.471], [0.918, 6.643, 24.35], [0.471, 1.226, 22.93], [1.384, 0.978, 19.95], [7.716, 8.134, 20.239], [-0.433, 9.914, 20.438], [1.174, 7.094, 21.129], [9.578, 10.322, 22.337], [3.221, 8.262, 22.387], [6.42, 8.371, 18.696], [5.794, 2.78, 14.833], [5.505, 0.529, 24.676], [6.127, 5.536, 17.051], [7.036, 9.989, 20.565], [2.252, 3.352, 19.416], [-0.51, 2.906, 20.675], [2.675, 7.939, 20.385], [9.141, 6.264, 18.14], [-0.12, 0.386, 18.19], [7.253, 4.785, 23.784], [4.131, 10.121, 20.536], [5.784, 1.41, 22.372], [8.874, 6.246, 20.244], [2.312, 4.81, 16.82], [6.015, 3.224, 24.267], [8.646, 6.518, 23.796], [3.171, 1.412, 22.423], [3.372, 6.5, 24.308], [0.323, 2.62, 18.772], [2.046, 1.608, 24.069], [4.493, 3.111, 20.689], [7.841, 6.857, 16.657], [4.854, 8.605, 16.408], [1.98, 0.86, 14.323], [2.491, 7.238, 16.362], [2.446, 6.383, 18.749], [9.011, 8.266, 18.513], [10.478, 4.447, 13.148], [6.636, 2.522, 16.822], [0.408, 6.443, 17.216], [0.236, 0.967, 15.661], [0.585, 10.251, 19.358], [7.253, 7.724, 11.214], [1.892, 6.16, 17.311], [6.191, 9.067, 15.861], [9.21, 9.446, 15.433], [1.565, 9.585, 16.392], [4.051, 2.647, 15.583], [7.679, 1.925, 17.732], [9.946, 8.11, 13.254], [6.364, 0.826, 14.454], [1.542, 8.209, 14.26], [9.9, 5.818, 13.424], [1.513, 2.242, 17.188], [2.226, 8.573, 15.528], [3.78, 8.874, 15.253], [4.938, 7.101, 16.649]]}, "notes_on_the_results": {"known_limit": "Where our DFT code holds a lanthanide's 4f shell in the core, it uses pslibrary's PAW files with an added f projector. That projector was set by agreement with VASP, so a repeat in VASP isn't wholly independent. "}, "run_times": ["melt and quench of 2 cells with the learned potential PET-MAD, 64 runs (170 atoms): 2,153 to 7,219 s each on 4 vCPUs (AMD EPYC, Intel Xeon).", "r²SCAN relaxation in our DFT code, 128 runs (170 atoms): 154 to 1,458 s each on 16 vCPUs (AMD EPYC, Intel Xeon).", "HSE06 single point in our DFT code, 4 runs (170 atoms): 589 to 889 s each on 16 vCPUs (AMD EPYC, Intel Xeon)."]}